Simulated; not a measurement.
{"title": "HF breaking the last Si–O back bond of (*O)SiF₃, with a second HF as the proton's relay, on α-quartz SiO₂(0001) with 9.7 F per nm² (after 1 HF)", "sort": "cleavage of the last back bond", "process": "chemical etching, by neutral molecules or atoms in a vacuum, with no ions, light or solvent", "equation": "(*O)SiF₃ + HF(g) + HF(g) → *OH + HF(g) + SiF₄(g)", "notation": "A star marks an atom that is bound to the rest of the solid, a dot a dangling bond, and (g) one molecule or atom in the gas.", "surface": "α-quartz SiO₂(0001) with 9.7 F per nm². The surface had already been through (*O)₂SiF₂ + HF(g) → (*O)SiF₃ + *OH. Each earlier step gave the lowest such product that a search found, whatever its barrier.", "molecules": ["HF, hydrogen fluoride"], "series": [{"series": "A molecule breaks one of a surface atom's bonds (the etchant: HF; the surface: α-quartz SiO₂(0001) with 9.7 F per nm²; the site: 1; the bond: to *O (a back bond); the atom's end groups: F₃; the atom's bonds to the solid: 1; the earlier steps: 1 × HF)", "what_changes": "the proton's relay", "here": "HF"}, {"series": "A molecule breaks one of a surface atom's bonds (the etchant: HF; the proton's relay: HF; the atom's end groups: F₃; the atom's bonds to the solid: 1; the earlier steps: 1 × HF; the kind of bond: one to the solid)", "what_changes": "the surface and its site", "here": "α-quartz SiO₂(0001) with 9.7 F per nm²; site 1; (*O)SiF₃; bond to *O (a back bond)"}, {"series": "A molecule breaks one of a surface atom's bonds (the etchant: HF; the proton's relay: HF; the surface: α-quartz SiO₂(0001) with 9.7 F per nm²; the site: 1; the atom's end groups at first: F₂; the kind of bond: one to the solid; the earlier steps' gas: HF)", "what_changes": "the number of earlier steps on that atom", "here": "1, (*O)SiF₃, bond to *O (a back bond)"}], "method": {"slab": "The slab was cut from the bulk crystal, with five planes of Si. Its lowest layers are held at the bulk's places, and their cut bonds are capped with OH. Its top was annealed with the learned potential PET-MAD-S 1.6, and r²SCAN+rVV10 then chose among several forms. For this record DFT relaxed all but the 56 held atoms of the slab's 135 (Si₃₅H₁₅O₇₀F₁₅), in a periodic cell of 12.88 by 12.88 Å at 120° (1.44 nm²) that is 25 Å high. The cell's sides and the held atoms' places were set beforehand, with our DFT code, another plane-wave PAW code.", "dft": "Plane-wave PAW DFT in VASP 6.6.1, with a cutoff of 500 eV, the Γ point alone, Gaussian smearing of 0.01 eV and a dipole correction. Each gas is one molecule in a box, at the same cutoff. The PAW datasets are VASP's F_GW_new, H_GW, O_GW_new and Si, whose projectors are applied in real space on slabs. Structures were converged on r²SCAN+rVV10's own forces, to 0.03 eV/Å unless a doubt says otherwise, by our optimiser, in which a learned potential only chooses the next point. Each energy is then a single point from a fresh start, with its total moment held at a whole number. Where a closed shell on a slab had orbitals that polarise easily, or a narrow gap, a start with opposed moments was tried too, and a triplet if that won, if the gap was narrow or, in r²SCAN+rVV10, if one atom had filled and empty levels close together. A molecule with a small gap was tried at other total moments. Other methods began from r²SCAN+rVV10's moments, and on a slab kept an open shell's total. The lowest state is given, and that search can miss a lower one. The values in HSE06-D3(BJ), rev-vdW-DF2 and RPBE are such single points on r²SCAN+rVV10's structures, and not those methods' own minima or saddles. RPBE has no dispersion term, so can put a state that dispersion binds, as it does a large adsorbed molecule, far too high. Short launches in RPBE start each run, seed its spins, and print the charges of r²SCAN+rVV10's orbitals, which they then hold still. Their energies and forces, of which VASP can warn, aren't used. HSE06's exact exchange is on VASP's coarser grid (PRECFOCK = Fast), which by an estimate puts about 1% of such cases off by 0.02 to 0.05 eV, or over 10% of a small value.", "search": "Paths were searched with the potential PET-MAD (PET-MAD-S 1.6, learned from r²SCAN without spin), with D3(BJ) added. From 1 choice of reacting atoms it relaxed 179 poses with the bonds half made, tried to climb from 26 of them to saddles, and drove the bonds from 16 other starts, and found 30 paths, repeats included. 2 of the lowest paths were then tried in DFT. The record gives one that runs downhill from the gas if there is one, and otherwise the lowest, preferring those without side reactions. Each saddle has a negative curvature in DFT, and was followed down on both sides. A lower path, or another reaction altogether, may exist. Any barrier between the gas and the path's start wasn't searched for in DFT. Beside those counts, a second search from 38 new starts, with another learned potential, offered DFT no further path. The lowest product was also sought by a second search, from new starts. Adsorbed forms were then sought again, by 236 relaxations on PET-MAD, this time also keeping those in which a proton passes to a base. DFT relaxed none of the new forms.", "clusters": "A value “on a cluster” is the slab's in HSE06-D3(BJ), plus the named method's less HSE06-D3(BJ)'s on H9F5O2Si3, which is cut from each structure around the reacting atoms, with H on its 6 cut bonds. A gas is its own cluster. Those runs are PySCF's, all-electron and scalar-relativistic (X2C), with density fitting and no counterpoise correction. The functionals are in x2c-TZVPPall with added diffuse functions, and the VV10 and rVV10 terms are evaluated on densities that were converged without them. CCSD(T) is on restricted Hartree–Fock orbitals in x2c-TZVPPall, with a frozen core, and without the empty natural orbitals that MP2 and HSE06 hardly fill. MP2 adds those orbitals and the step to x2c-QZVPPall with diffuse functions, without extrapolating. Whatever the cluster leaves out, such as most of a molecule's binding by dispersion, stays the hybrid's. In six steps of deposition, ωB97M-V's values on a cluster lay a mean 0.07 eV (6%) from its values on the whole slab in our DFT code, mostly binding more, and 0.19 eV (25%) for one adsorption.", "zero_point_terms": "They are harmonic, from the vibrations of 10 atoms at and around the reacting bonds, with all the others held. DFT's are from central differences of 0.03 Å, which soften the turning of an X–H, so that a free H₂'s or HF's reads up to about 200i cm⁻¹. "}, "known_errors": ["Where 17 saddles from the same search were set against experiments, mostly for small molecules on silicon and metals, r²SCAN+rVV10's energy from the gas was off by 0.38 eV on average (70% of their mean size), and too low in 16. Against seven measured activation energies of eliminations from silanes, halodisilanes and germanes in the gas, r²SCAN+rVV10 with zero-point terms was off by 0.18 eV on average (8%), and missed our mark on the changes between like reactions (0.28 eV off, or about 100% of their mean size). On those molecules ωB97M-V (7%) and CCSD(T) (5%) met our marks. The highest step of one atom's removal didn't predict the measured activation energies of eight whole etches of Si and SiO₂, and missed our mark. Three of those, all by halogens or their atoms, had a stage for which no path to a stable product was found, and the other five were off by 0.8 eV on average (about 80%). These checks, and any counts of repeated searches, are from calculations in our DFT code, another code. The quickest 26 of 28 steps that were searched afresh in both codes had the same sort of outcome, though in one a search found only a part of the path. Their r²SCAN+rVV10 barriers and other energies differed by a mean 0.018 eV (under 2%), and by at most 0.05 eV but for two reaction energies (0.13 and 0.28 eV), whose searches probably found different products. The other 2 weren't compared.", "In a random 44 steps with a whole barrier, a harder search from another seed moved that by a mean 0.04 eV (3%), and lowered no highest saddle by over 0.05 eV, but in two it found only a barrier 0.3 or 0.5 eV (5 or 48%) higher. Of eight with a partial or stray path, it lowered one by 1.05 eV (75% of those barriers' mean). Of 11 with no barrier, it gave a saddle in one. ", "Energies are electronic ones, extrapolated to no smearing, with no zero-point, thermal or entropy terms and no spin–orbit coupling. They hold for this slab and coverage, and the slab's size wasn't varied for this case.", "A lower adsorbed form may still lie nearby. ", "A surface that earlier steps prepared may not be in its lowest form. "], "doubts": ["Some of these results are doubtful; see the notes after them."], "reacting_bonds": {"mechanism_searched": "The reacting Si atom gains F, and the O atom from which it parts gains H. The proton goes by way of a second HF, which takes it and gives up one of its own.", "site_and_mechanism": "by a relay", "bonds_to_form": ["Si85–F136", "F138–H137", "O78–H139"], "bonds_to_break": ["F136–H137", "F138–H139", "Si85–O78"]}, "outcome": "One saddle was found on the path. ", "values": [{"quantity": "barrier, for a later part of the step", "definition": "The energy of the saddle less that of the adsorbed complex. The path itself starts 0.92 eV above the latter, and no barrier between those two was calculated.", "eV": {"r²SCAN+rVV10": 1.29, "CCSD(T) on a cluster": 1.58, "HSE06-D3(BJ)": 1.49, "rev-vdW-DF2": 1.39, "RPBE": 2.05, "ωB97M-V on a cluster": 1.38}, "agreement": "The slab's 3 methods with dispersion span 0.20 eV, or 16% of r²SCAN+rVV10's value.", "zero_point_term_to_add_eV": {"r²SCAN+rVV10": 0.01}}, {"quantity": "saddle's energy from the gas, for a later part of the step", "definition": "The energy of the saddle less that of the reactants apart. It's negative where the saddle lies below the gas's level.", "eV": {"r²SCAN+rVV10": 0.6, "CCSD(T) on a cluster": 1.07, "HSE06-D3(BJ)": 0.94, "rev-vdW-DF2": 0.84, "RPBE": 1.9, "ωB97M-V on a cluster": 0.85}, "agreement": "The slab's 3 methods with dispersion agree on the sign, and span 0.34 eV, or 57% of r²SCAN+rVV10's value. RPBE, without dispersion, has the same sign as r²SCAN+rVV10.", "zero_point_term_to_add_eV": {"r²SCAN+rVV10": 0.15}}, {"quantity": "reverse barrier, for a part of the step", "definition": "The energy of the saddle less that of the path's end.", "eV": {"r²SCAN+rVV10": 1.67, "CCSD(T) on a cluster": 1.89, "HSE06-D3(BJ)": 1.8, "rev-vdW-DF2": 1.77, "RPBE": 2.48, "ωB97M-V on a cluster": 1.71}, "agreement": "The slab's 3 methods with dispersion span 0.13 eV, or 8% of r²SCAN+rVV10's value.", "zero_point_term_to_add_eV": {"r²SCAN+rVV10": -0.02}}, {"quantity": "adsorption energy", "definition": "The energy of the adsorbed complex less that of the reactants apart. It's negative where the gas binds, before it reacts. Only places near the reacting sites were searched.", "eV": {"r²SCAN+rVV10": -0.69, "CCSD(T) on a cluster": -0.51, "HSE06-D3(BJ)": -0.55, "rev-vdW-DF2": -0.55, "RPBE": -0.15, "ωB97M-V on a cluster": -0.53}, "agreement": "The slab's 3 methods with dispersion agree on the sign, and span 0.14 eV, or 20% of r²SCAN+rVV10's value. RPBE, without dispersion, has the same sign as r²SCAN+rVV10.", "zero_point_term_to_add_eV": {"r²SCAN+rVV10": 0.14}}, {"quantity": "reaction energy", "definition": "The energy of the products apart less that of the reactants apart. It's negative where the step releases energy. The surface after was relaxed from this path's end, and may not be in its lowest form.", "eV": {"r²SCAN+rVV10": -0.09, "CCSD(T) on a cluster": -0.09, "HSE06-D3(BJ)": -0.09, "rev-vdW-DF2": -0.19, "RPBE": -0.73, "ωB97M-V on a cluster": -0.08}, "agreement": "The slab's 3 methods with dispersion agree on the sign, and span 0.10 eV. RPBE, without dispersion, has the same sign as r²SCAN+rVV10.", "zero_point_term_to_add_eV": {"r²SCAN+rVV10": 0.07}}, {"quantity": "reaction energy before anything leaves", "definition": "The energy of the path's end less that of the reactants apart.", "eV": {"r²SCAN+rVV10": -1.06, "CCSD(T) on a cluster": -0.83, "HSE06-D3(BJ)": -0.86, "rev-vdW-DF2": -0.93, "RPBE": -0.57, "ωB97M-V on a cluster": -0.86}, "agreement": "The slab's 3 methods with dispersion agree on the sign, and span 0.20 eV, or 19% of r²SCAN+rVV10's value. RPBE, without dispersion, has the same sign as r²SCAN+rVV10.", "zero_point_term_to_add_eV": {"r²SCAN+rVV10": 0.18}}, {"quantity": "desorption energy of what leaves", "definition": "The energy of the products apart less that of the path's end. It includes the surface's relaxation afterwards, and no barrier to it was searched for.", "eV": {"r²SCAN+rVV10": 0.97, "CCSD(T) on a cluster": 0.73, "HSE06-D3(BJ)": 0.77, "rev-vdW-DF2": 0.74, "RPBE": -0.15, "ωB97M-V on a cluster": 0.78}, "agreement": "The slab's 3 methods with dispersion agree on the sign, and span 0.23 eV, or 24% of r²SCAN+rVV10's value. RPBE, without dispersion, has the opposite sign to r²SCAN+rVV10.", "zero_point_term_to_add_eV": {"r²SCAN+rVV10": -0.11}}], "notes": ["A separate search over sites and conformers found no product of this equation alone that lies more than 0.05 eV below this path's."], "states": {"about": "All of these are r²SCAN+rVV10's, unless a key names another method. An atom's number is its place in the cell, and a bonded neighbour is any atom within about 1.3 times the sum of the covalent radii, which at a saddle can be a mere contact. Energies count from the surface before the step, with any arriving gas far away. An imaginary wavenumber is from DFT's curvature along a direction that the optimiser's model gave, so its size is roughly a lower limit. Stiff vibrations are the harmonic ones above 1300 cm⁻¹, of the atoms around the reacting bonds alone. A slab's gap and edges are those of the whole thin slab at its k-points, surface states and underside included, so they aren't the material's own. Where a molecule has no bound empty level, its LUMO is a state of its box. The dipole is the whole cell's, and is positive where its positive end is on top. Bader's charges are from VASP's smooth valence density, in basins that critic2 found, and in tests lay up to 0.23 e from those of our DFT code (about 6% of Si's, and 10% of H's). ", "in_order": [{"state": "the surface before the step", "is": "a minimum", "lengths_Å": {"Si85–O78": 1.59}, "bonded_neighbours_Å": {"O78": "Si85 1.59, Si66 1.61", "Si85": "F133 1.56, F134 1.57, F120 1.58, O78 1.59"}, "bader_charges_e": {"O78": -1.62, "Si85": 3.29}, "gap_eV": {"r²SCAN+rVV10": 6.56, "HSE06-D3(BJ)": 7.74}, "band_edges_from_the_vacuum_eV": {"r²SCAN+rVV10": {"highest_filled": -9.24, "lowest_empty": -2.67}, "HSE06-D3(BJ)": {"highest_filled": -10.19, "lowest_empty": -2.46}}, "dipole_e_Å": -0.73, "angles_deg": {"Si85–O78–Si66": 168}}, {"state": "the first arriving gas", "is": "a molecule of HF", "lengths_Å": {"F136–H137": 0.92}, "stiff_vibrations_per_cm": [4055], "bonded_neighbours_Å": {"F136": "H137 0.92", "H137": "F136 0.92"}, "bader_charges_e": {"F136": -0.77, "H137": 0.77}, "homo_lumo_gap_eV": {"r²SCAN+rVV10": 9.72, "HSE06-D3(BJ)": 10.73}}, {"state": "the second arriving gas", "is": "a molecule of HF", "lengths_Å": {"F138–H139": 0.92}, "stiff_vibrations_per_cm": [4055], "bonded_neighbours_Å": {"F138": "H139 0.92", "H139": "F138 0.92"}, "bader_charges_e": {"F138": -0.77, "H139": 0.77}, "homo_lumo_gap_eV": {"r²SCAN+rVV10": 9.72, "HSE06-D3(BJ)": 10.73}}, {"state": "the adsorbed complex", "is": "a minimum off the path, the lowest that was found with the gas whole, which may lie at another site", "energy_eV": -0.69, "lengths_Å": {"F138–H137": 2.88, "F136–H137": 0.93, "F138–H139": 0.94, "H137–F132": 1.79, "F138–Si90": 3.01}, "stiff_vibrations_per_cm": [3640, 3817], "bonded_neighbours_Å": {"Si90": "F125 1.57, F131 1.57, O83 1.60, O75 1.61", "F132": "Si91 1.59", "F136": "H137 0.93", "H137": "F136 0.93", "F138": "H139 0.94", "H139": "F138 0.94"}, "bader_charges_e": {"Si90": 3.28, "F132": -0.84, "F136": -0.79, "H137": 0.8, "F138": -0.79, "H139": 0.78, "sum over the atoms from the gas": -0.01}, "gap_eV": {"r²SCAN+rVV10": 6.55, "HSE06-D3(BJ)": 7.72}, "dipole_e_Å": -0.83}, {"state": "the path's start", "is": "a minimum", "energy_eV": 0.24, "lengths_Å": {"Si85–F136": 1.89, "F138–H137": 1.38, "O78–H139": 3.55, "F136–H137": 1.01, "F138–H139": 0.96, "Si85–O78": 1.68}, "other_bonds_since_the_reactants": "O77–Si85 formed"}, {"state": "the saddle", "is": "a saddle", "energy_eV": 0.6, "lengths_Å": {"Si85–F136": 1.87, "F138–H137": 1.38, "O78–H139": 1.73, "F136–H137": 1.0, "F138–H139": 0.97, "Si85–O78": 1.78}, "angles_deg": {"H137–F136–Si85": 109, "O78–Si85–F136": 88, "F136–H137–F138": 158, "H139–F138–H137": 91, "F138–H139–O78": 143, "Si85–O78–H139": 95}, "imaginary_wavenumber_per_cm": 212, "stiff_vibrations_per_cm": [1359, 2612, 3242], "bonded_neighbours_Å": {"O78": "Si66 1.60, Si85 1.78", "Si85": "F134 1.62, F133 1.63, F120 1.63, F136 1.87, O78 1.78, O77 1.91", "F136": "H137 1.00, Si85 1.87", "H137": "F136 1.00", "F138": "H139 0.97", "H139": "F138 0.97"}, "bader_charges_e": {"O78": -1.59, "Si85": 3.31, "F136": -0.81, "H137": 0.79, "F138": -0.77, "H139": 0.79}, "gap_eV": {"r²SCAN+rVV10": 6.07, "HSE06-D3(BJ)": 7.36}, "dipole_e_Å": -0.88, "other_bonds_since_the_reactants": "O77–Si85 formed"}, {"state": "the path's end", "is": "a minimum", "energy_eV": -1.06, "lengths_Å": {"Si85–F136": 1.56, "F138–H137": 0.94, "O78–H139": 0.97, "F136–H137": 3.13, "F138–H139": 1.72, "Si85–O78": 3.83}, "stiff_vibrations_per_cm": [3567, 3721], "bonded_neighbours_Å": {"O78": "H139 0.97, Si66 1.62", "Si85": "F136 1.56, F134 1.56, F120 1.56, F133 1.57", "F136": "Si85 1.56", "H137": "F138 0.94", "F138": "H137 0.94", "H139": "O78 0.97"}, "bader_charges_e": {"O78": -1.5, "Si85": 3.29, "F136": -0.82, "H137": 0.8, "F138": -0.79, "H139": 0.72}, "gap_eV": {"r²SCAN+rVV10": 6.39, "HSE06-D3(BJ)": 7.57}, "dipole_e_Å": -0.56}, {"state": "the surface after the step", "is": "a minimum", "lengths_Å": {"O78–H139": 0.97}, "stiff_vibrations_per_cm": [3780], "bonded_neighbours_Å": {"O78": "H139 0.97, Si66 1.64", "H139": "O78 0.97"}, "bader_charges_e": {"O78": -1.45, "H139": 0.67}, "gap_eV": {"r²SCAN+rVV10": 6.48, "HSE06-D3(BJ)": 7.66}, "band_edges_from_the_vacuum_eV": {"r²SCAN+rVV10": {"highest_filled": -9.0, "lowest_empty": -2.51}, "HSE06-D3(BJ)": {"highest_filled": -9.95, "lowest_empty": -2.3}}, "dipole_e_Å": -0.59}, {"state": "the first leaving gas", "is": "a molecule of HF", "lengths_Å": {"F138–H137": 0.92}, "stiff_vibrations_per_cm": [4051], "bonded_neighbours_Å": {"H137": "F138 0.92", "F138": "H137 0.92"}, "bader_charges_e": {"H137": 0.77, "F138": -0.77}, "homo_lumo_gap_eV": {"r²SCAN+rVV10": 9.72, "HSE06-D3(BJ)": 10.72}}, {"state": "the second leaving gas", "is": "a molecule of SiF₄", "lengths_Å": {"Si85–F136": 1.56}, "bonded_neighbours_Å": {"Si85": "F134 1.56, F133 1.56, F120 1.56, F136 1.56", "F136": "Si85 1.56"}, "bader_charges_e": {"Si85": 3.3, "F136": -0.82}, "homo_lumo_gap_eV": {"r²SCAN+rVV10": 10.5, "HSE06-D3(BJ)": 11.51}}]}, "structures": {"about": "Positions in Å of the reacting groups and the atoms that hold them, with the vacuum along +z. The minima and saddles are r²SCAN+rVV10's. The slab is periodic in its plane, so two bonded atoms may be printed a cell apart.", "the path's start": "Si66 -2.38 11.95 12.49; O77 -5.27 10.24 13.20; O78 -2.73 10.75 13.45; Si85 -3.92 10.24 14.54; F120 -4.34 11.88 14.79; F133 -3.57 8.68 14.26; F134 -5.01 9.86 15.68; F136 -2.65 10.38 15.94; H137 -2.96 11.11 16.57; F138 -3.56 12.24 17.09; H139 -4.06 12.43 16.29", "the saddle": "Si66 -2.39 12.00 12.66; O77 -5.24 10.19 13.25; O78 -2.89 11.13 13.91; Si85 -4.03 10.03 14.72; F120 -4.73 11.34 15.39; F133 -3.33 8.76 13.98; F134 -5.01 9.05 15.56; F136 -2.79 9.90 16.12; H137 -2.45 10.81 16.33; F138 -2.25 12.17 16.17; H139 -2.65 12.15 15.29", "the path's end": "Si66 -2.35 12.09 12.48; O77 -5.21 10.29 12.99; O78 -2.73 10.94 13.56; Si85 -4.30 8.78 16.30; F120 -4.80 10.26 16.39; F133 -3.63 8.58 14.89; F134 -5.52 7.82 16.47; F136 -3.25 8.48 17.41; H137 -1.13 10.31 16.01; F138 -1.94 10.79 16.10; H139 -2.54 11.05 14.51"}, "notes_on_the_results": {"doubts": ["Its highest filled level lies at its back.", "The path's start lies 0.92 eV above the adsorbed complex. No path up to it was converged, so a higher saddle may lie there.", "By the path's start Si85, F120, F127, F133 and F134 have already moved by over 1 Å, with O77–Si85 formed. No saddle was located for that, and one may lie higher."]}, "run_times": ["search for the lowest product with the learned potential PET-MAD and D3(BJ), 3 runs (135 to 139 atoms): 468 to 502 s each on 16 vCPUs (AMD EPYC).", "relaxations with the learned potential PET-MAD and D3(BJ) (135 atoms): 573 s on 8 vCPUs (AMD EPYC).", "search for the step's paths with the learned potential PET-MAD and D3(BJ) (139 atoms): 4,424 s on 16 vCPUs (AMD EPYC).", "starts for a second search with the learned potential PET-MAD and D3(BJ) (139 atoms): 444 s on 8 vCPUs (Intel Xeon).", "searches for saddles and their ends with a learned potential, and not DFT (139 atoms): 64 s on one shared H100.", "first guesses at the step's saddles with the learned potential PET-MAD and D3(BJ) (137 atoms): 604 s on 16 vCPUs (AMD EPYC).", "relaxations with a learned potential, and not DFT (132 atoms): 13 s on one shared H100.", "checks of the proposed structures with the learned potential PET-MAD and D3(BJ) (137 atoms): 48 s on 8 vCPUs (AMD EPYC).", "search for adsorbed complexes with the learned potential PET-MAD and D3(BJ), 2 runs (139 atoms): 598 to 705 s each on 16 vCPUs (AMD EPYC, Intel Xeon).", "single points of a molecule or a capped cluster in HSE06-D3(BJ), ωB97M-V, r²SCAN+rVV10, in a triple-zeta basis, in PySCF, 8 runs (2 to 19 atoms): 6 to 179 s each on 8 vCPUs (AMD EPYC, Intel Xeon).", "CCSD(T) of a molecule or a capped cluster in a triple-zeta basis, with MP2 in a quadruple-zeta one, in PySCF, 4 runs (15 to 19 atoms): 473 to 2,294 s each on 16 vCPUs (AMD EPYC, Intel Xeon).", "CCSD(T) of a molecule or a capped cluster in a triple-zeta basis, with MP2 in a quadruple-zeta one, in PySCF, 4 runs (2 to 12 atoms): 5 to 43 s each on 8 vCPUs (AMD EPYC, Intel Xeon)."]}